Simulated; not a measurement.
{"formula": "LiTlMnBr6", "space_group": "P312", "property": "magnetic ordering temperature, exchange couplings and magnons", "method": {"name": "r²SCAN+U+rVV10 (U = 1.7 eV on Mn) fit to collinear orders' energies, with a classical Monte Carlo", "program": "The DFT code and UppASD 6.0.2", "known_error": "On oxides and fluorides with a U it was mostly too low, and came within a quarter of the measured ordering temperature for 7 of 9 in our first test but only 1 of 11 in a second, where it gave 0.1 to 2 times the measured one, and it was far too high for a ferromagnetic iodide."}, "notes": ["These values belong to the calculated collinear order, which may well not be the real one, and another order would have others.", "The couplings are from the energies of collinear orders, with the relaxed crystal held. 14 runs were made, in cells of up to 36 atoms. The k-meshes have 24 to 48 points.", "The model leaves out anisotropy, which can hold a collinear order against a small gain.", "The Curie–Weiss temperature is much rougher than an ordering temperature, and can have the wrong sign where couplings compete.", "A coupling's neighbours are the number of such pairs that an atom of its first site has, on average.", "With the same couplings, quantum spins S would have mean-field and Curie–Weiss temperatures (S + 1)/S times as large as these classical ones.", "With a U the couplings and magnons may still be too strong. Classical spins order too low, which can hide that in the temperature.", "The values leave out spin–orbit coupling.", "The remaining notes are on the crystal's structure and ground state.", "In our tests on five chlorides and bromides, the gap in r²SCAN with a U was up to 1.5 eV too narrow.", "r²SCAN+U+rVV10 can choose the wrong magnetic order, or give one to a crystal that really has none."], "caution": "Some of these results are doubtful; see the notes after them.", "structure": {"cell": {"a": 6.722, "c": 6.132}, "sites": [["Li", "1a", 0, 0, 0], ["Tl", "1d", "1/3", "2/3", 0.5], ["Mn", "1e", "2/3", "1/3", 0], ["Br", "6l", 0.3337, 0.0127, 0.7517]], "relaxed_in": "r²SCAN+U+rVV10 (U = 1.7 eV on Mn)", "starting_structure": "a calculated one from the Alexandria database"}, "values": {"neel_temperature_K": null, "mean_field_temperature_K": null, "curie_weiss_temperature_K": -60, "model_keeps_the_order": false, "magnon_bandwidth_meV": null, "mean_spins_with_what_they_induce_μB": {"Mn": 5.0}, "chief_couplings": [{"pair": "Mn–Mn", "distance_Å": 6.13, "neighbours": 2, "spins": "opposed", "J_meV": -1.86}, {"pair": "Mn–Mn", "distance_Å": 6.72, "neighbours": 6, "spins": "67% opposed", "J_meV": -1.0}, {"pair": "Mn–Mn", "distance_Å": 9.1, "neighbours": 6, "spins": "33% opposed", "J_meV": -0.97}]}, "ground_state": {"method": "r²SCAN+U+rVV10", "program": "dft", "energy_above_hull_meV_per_atom": 51, "magnetic_order": "antiferromagnetic"}, "notes_on_the_results": {"notes": ["They are fitted to E = −Σ J e·e over pairs of unit vectors, so a positive J favours parallel spins. There are 4 couplings, out to 9.1 Å, which take in those of longer bonds. Of the couplings, 1 is too small to tell from none, and taken as none. The fit misses the energies by 0.11 meV per spin, where those energies span 11 meV per spin. So large a misfit could hide weak couplings that matter, so the results are rough. One of the orders lies 0.95 meV per spin below the calculated order.", "All of one atom's couplings add up to: Mn +3.77 meV. In such a sum each counts as positive where it favours this order. In the model, parallel spins lie 9.7 meV per spin above this order, with the structure held.", "Cooled in UppASD, the model ends in a spiral or canted state, 2.2 meV per spin below this order. That gain is 53.4% of the cooled state's energy. In that state the Mn–Mn pairs at 6.72 Å that are parallel in this order have a mean cosine of −0.50, and the Mn–Mn pairs at 9.10 Å that are parallel in this order have a mean cosine of −0.74.", "In a classical Monte Carlo (UppASD) the cooled state orders at 21 K, against 30 K in mean field. Since that state isn't the collinear order that was calculated, neither of its temperatures is given as a value. The order's stiffness depends on distant couplings, which stand in for all longer ones, so the Monte Carlo's figure is rough."]}, "run_times": {"this_property": ["r²SCAN+U+rVV10 single point, 14 runs (spin-polarised): from 9 s (18 atoms, 48 k-points) to 50 s (36 atoms, 32 k-points) on 16 vCPUs (Intel Xeon), summing to 6.0 min.", "UppASD, classical Heisenberg Monte Carlo temperature scan with the model's ground state (2 spins and 14 couplings per cell, supercells of some thousands of spins): 71 s on 16 vCPUs (AMD EPYC).", "Together these used 1.9 vCPU-hours."]}}